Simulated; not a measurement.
{"formula": "Cs3AcNp2O9", "space_group": "P-3m1", "property": "Bader charges", "method": {"name": "r²SCAN+U (U = 1 eV on Np), with Bader's analysis of the density", "program": "our DFT code", "known_error": "In our tests on over 100 crystals, our DFT code's and VASP's mean charges of an element differed by 0.01 e in the median, and by about 0.3 e at most, in perchlorates, where our DFT code's match a calculation with all the electrons."}, "notes": ["A Bader charge is not an oxidation state: in a salt it's usually smaller, and in an alloy it also counts how the atoms share the space.", "Our own script averages the atoms' charges, and gives any maximum of the density on a bond between two like atoms of a non-metal or metalloid to those atoms.", "The values leave out spin–orbit coupling.", "The remaining notes are on the crystal's structure and ground state.", "The ground state's moments on neptunium are the spins alone, without the orbital moments that spin–orbit coupling brings. The real moments on neptunium, and their order, may be quite different, or they may vanish.", "With spin–orbit coupling a gap in r²SCAN+U is usually too narrow, so it needn't be nearer the real one than the gap without.", "r²SCAN+U can choose the wrong magnetic order, or give one to a crystal that really has none."], "structure": {"cell": {"a": 6.328, "c": 7.768}, "sites": [["Cs", "1a", 0, 0, 0], ["Cs", "2d", "1/3", "2/3", 0.336], ["Ac", "1b", 0, 0, 0.5], ["Np", "2d", "1/3", "2/3", 0.8452], ["O", "3e", 0.5, 0, 0], ["O", "6i", 0.1843, 0.8157, 0.6931]], "relaxed_in": "r²SCAN+U (U = 1 eV on Np)", "starting_structure": "a calculated one from the Alexandria database"}, "values": {"mean_charges_e": {"Cs": 0.84, "Ac": 2.32, "Np": 2.81, "O": -1.16}, "mean_basin_volumes_Å3": {"Cs": 29.3, "Ac": 21.7, "Np": 14.2, "O": 14.6}}, "ground_state": {"method": "r²SCAN+U", "program": "our DFT code", "energy_above_hull_meV_per_atom": 45, "magnetic_order": "antiferromagnetic"}, "run_times": {"this_property": ["Our DFT code, r²SCAN+U single point with Bader charges (15 atoms, 144 k-points, spin-polarised): 3.1 min on 4 vCPUs (Intel Xeon)."]}}